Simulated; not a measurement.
{"formula": "CdAl4As4Se", "space_group": "R3m", "property": "surface energy and band edges", "of": {"face": "(1 0 -1 1)", "terminations": ["half a plane of Al, with Se at 0.55 Å beneath it as cut", "half a plane of Al, with As at 0.17 Å and Cd at 0.71 Å beneath it as cut"]}, "method": {"name": "r²SCAN on a slab", "program": "dft"}, "notes": ["The cut leaves half of one plane on each side, and a face that ends in a whole plane can have very different values.", "The cut breaks 7.3 Al–As (2.46 to 2.47 Å) and 2.9 Cd–Se (2.65 Å) bonds per nm², for the two new faces together.", "The slab's two sides differ, so its energy and stress are their means, and any pair of numbers is in the order of the terminations.", "The slab is bare and stoichiometric. A learned potential (PET-OMat) chose its cut.", "The remaining notes are on the crystal's structure and ground state.", "The gap in r²SCAN is typically 20 to 30% too narrow, by our tests."], "caution": "Some of these results are doubtful; see the notes after them.", "values": {"mean_surface_energy_J_per_m2": null, "ionisation_energy_eV": null, "electron_affinity_eV": null}, "structure": {"cell": {"a": 4.05, "c": 50.354}, "sites": [["Cd", "3a", 0, 0, 0], ["Al", "3a", 0, 0, 0.1964], ["Al", "3a", 0, 0, 0.4], ["Al", "3a", 0, 0, 0.5944], ["Al", "3a", 0, 0, 0.7982], ["As", "3a", 0, 0, 0.0512], ["As", "3a", 0, 0, 0.2455], ["As", "3a", 0, 0, 0.4491], ["As", "3a", 0, 0, 0.8473], ["Se", "3a", 0, 0, 0.642]], "relaxed_in": "r²SCAN", "starting_structure": "a calculated one, made by putting other elements into a structure from the Materials Project or the Crystallography Open Database and relaxing it with the learned potential PET-OMat", "slab": {"atoms": 100, "thickness_A": 17.5, "surface_cell": {"a": 8.1, "b": 16.95, "gamma": 96.9}}}, "ground_state": {"method": "r²SCAN", "program": "dft", "energy_above_hull_meV_per_atom": 11, "magnetic_order": "none"}, "notes_on_the_results": {"notes": ["As cut, the slab has an electric field inside, from a polar cut or from charge that passes between its sides, and it wasn't relaxed. Another termination of this face needn't have one. Such a field tilts a slab's levels, and makes its energy depend on its thickness. So its figures are unreliable, and none is given as a value."], "on_the_method": {"known_error": "None applies, since it gives no value."}}, "run_times": {"this_property": ["The learned potential PET-OMat, first guess at the structure, which DFT may not use (10 atoms): 8 s on 4 vCPUs (Intel Xeon).", "The learned potential PET-OMat, screening and relaxations of candidate slabs, 5 runs (at most 128 atoms): from 35 s (1 face) to 7.0 min (14 faces) on 16 vCPUs, summing to 11 min.", "r²SCAN relaxation in a fixed cell, 4 runs (cell with vacuum): from 28 s (60 atoms, 3 k-points, 4 steps) to 98 s (80 atoms, 6 k-points, 5 steps) on 16 vCPUs (AMD EPYC), summing to 3.9 min.", "r²SCAN single point, 23 runs: from 22 s (50 atoms, 4 k-points, cell with vacuum) to 12 min (100 atoms, 28 k-points, cell with vacuum) on 16 vCPUs, summing to 47 min.", "r²SCAN single point, 9 runs: from 15 s (10 atoms, 72 k-points) to 50 s (60 atoms, 2 k-points, cell with vacuum) on 4 vCPUs (AMD EPYC), summing to 4.1 min.", "r²SCAN single point with band energies, 2 runs (cell with vacuum): 2.6 min (90 atoms, 6 k-points, bands at 17 k-points) and 2.8 min (80 atoms, 7 k-points, bands at 15 k-points) on 16 vCPUs (AMD EPYC).", "r²SCAN single point with band energies, 2 runs (10 atoms, bands at 1 k-point): 7 s (49 k-points) and 7 s (25 k-points) on 4 vCPUs (AMD EPYC).", "HSE06 single point with band energies (10 atoms, 49 k-points, bands at 1 k-point): 20 s on 16 vCPUs (AMD EPYC).", "HSE06 single point, 2 runs (cell with vacuum): 1.9 min (60 atoms, 2 k-points) and 3.0 min (50 atoms, 4 k-points) on 16 vCPUs (AMD EPYC).", "Together these used 20 vCPU-hours.", "These runs were for 8 cuts of its faces together."]}}